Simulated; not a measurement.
{"material": "In(101) on SrO(001) (rock salt structure)", "family": "metal films on oxides and halides", "design": {"metal": "In(101)", "substrate": "SrO(001)"}, "interface": "In(101) on SrO(001) (rock salt structure)", "metal_structure": "body-centred tetragonal", "model": "A clean film on a clean face, at 0 K. It is strained to a common cell with at least six of its atoms to a layer, and never to a smaller one or a multiple of that, even where the two lattices match, so it usually meets the face at many different sites. The work of adhesion is the work to part them, or twice the metal's surface energy if that is less. The contact angle follows from it by the Young–Dupré equation.", "method": "r²SCAN+rVV10 with PAW at 450 eV, in the DFT code. The learned potential PET-MAD searched for the face's reconstruction and the film's placing, and DFT relaxed the lowest that it found, with the ceramic's lower half held and the film's outer layers rigid. There is no dipole correction. Each material's crystal and surface energy, and an insulator's band edges, were calculated once beforehand, and aren't among this design's timed runs.", "check_against_measurements": {"summary": "The work of adhesion was compared with published wetting, mostly read at second hand (Harding 1970, Ogino 1973, Li 1992, Gladkikh 2015, and others). Nearly all is of liquid drops, whose works were divided by 0.78, the median ratio of the liquids' measured tensions to the calculated surface energies. On 46 pairs, changes were 0.73 J/m² off, against 0.84 for predicting none, but changes of substrate alone were no better than predicting none, and Fe, Co and Ni on silica came out about 1 J/m² too low. So the least change is supported only for a change of metal. A single contact angle, fitted to all pairs, does better, at 0.60. Pairs that reacted in the laboratory were left out, though some are allowed here, such as Ti on MgO. The angle was not scored, and the height and the barrier are unchecked. Three pairs that were found later, on Y₂O₃ and BaTiO₃, were missed by 0.4 to 0.6 J/m², and leave those figures nearly as they are. Only 16 of the listed crystals were compared, so the rest are unchecked, as are films of Sb, Bi and compounds.", "properties": {"work of adhesion": {"bar": "missed, with an error in a change of 0.73 J/m² where at most 0.45 was allowed, and 73% of signs right where 80% were needed", "least_change_taken_as_resolved": "0.8 J/m²"}}, "failed": {"a work of adhesion's change between two substrates": "an error in a change of 0.68 J/m², against a bar of 0.45 and 0.60 for predicting no change"}}, "caution": "Some of these results are doubtful; see the notes after them.", "work_of_adhesion_J_per_m2": 0.72, "work_to_part_J_per_m2": 0.72, "work_to_part_before_sides_relax_J_per_m2": 0.95, "work_to_part_by_PET_MAD_J_per_m2": 0.43, "contact_angle_degrees": 67, "metal_surface_energy_J_per_m2": 0.52, "ceramic_surface_energy_mean_of_both_faces_J_per_m2": 0.76, "first_layer_above_highest_ceramic_atom_angstrom": 2.9, "first_layer_to_nearest_ceramic_atom": {"In–O": {"least_angstrom": 2.37, "mean_angstrom": 3.29}, "In–Sr": {"least_angstrom": 3.27, "mean_angstrom": 3.51}}, "area_angstrom2": 118.9, "film_principal_strains": [0.0178, -0.054], "angle_as_laid_between_film_shortest_in_plane_bond_and_face_shortest_repeat_degrees": 5.2, "k_mesh": [3, 2, 1], "electron_barrier_with_HSE06_edges_eV": 1.87, "ceramic_HSE06_gap_on_its_mesh_eV": 4.79, "barrier_range_over_the_middle_atoms_eV": 0.39, "barrier_definition": "The bulk's HSE06 conduction edge, lined up on the electrostatic potential at the slab's middle atoms, less the slab's r²SCAN+rVV10 Fermi level. The range is the span of those atoms' line-ups. That span is between single sites of a thin, relaxed slab, and isn't the mean's error. In 101 test designs the innermost atoms alone moved the mean by at most about 0.25 eV.", "bulk_HSE06_and_r2SCAN_edges_seconds_on_16_CPUs": 6, "structure_relaxed_by_PET_MAD": {"cell_angstrom": [[3.635, 7.269, 0.0], [-14.539, 3.635, 0.0], [0.0, 0.0, 30.179]], "elements": ["O", "O", "O", "O", "O", "O", "O", "O", "O", "Sr", "Sr", "Sr", "Sr", "Sr", "Sr", "Sr", "Sr", "Sr", "O", "O", "O", "O", "O", "O", "O", "O", "O", "Sr", "Sr", "Sr", "Sr", "Sr", "Sr", "Sr", "Sr", "Sr", "O", "O", "O", "O", "O", "O", "O", "O", "O", "Sr", "Sr", "Sr", "Sr", "Sr", "Sr", "Sr", "Sr", "Sr", "O", "O", "O", "O", "O", "O", "O", "O", "O", "Sr", "Sr", "Sr", "Sr", "Sr", "Sr", "Sr", "Sr", "Sr", "In", "In", "In", "In", "In", "In", "In", "In", "In", "In", "In", "In", "In", "In", "In", "In", "In", "In", "In", "In", "In", "In", "In", "In", "In", "In", "In", "In", "In", "In", "In", "In", "In", "In", "In", "In", "In", "In", "In", "In", "In", "In", "In", "In", "In", "In", "In", "In", "In", "In", "In", "In"], "positions_angstrom": [[-9.087, 5.451, 5.555], [-9.087, 9.086, 5.555], [-5.452, 5.451, 5.555], [-5.452, 9.086, 5.555], [-1.817, 5.451, 5.555], [-5.452, 1.817, 5.555], [-12.722, 5.451, 5.555], [1.817, 5.451, 5.555], [-1.817, 1.817, 5.555], [-10.904, 3.634, 5.5], [-10.904, 7.269, 5.5], [-7.27, 3.634, 5.5], [-7.27, 7.269, 5.5], [-3.635, 3.634, 5.5], [-3.635, 7.269, 5.5], [-10.904, 10.904, 5.5], [-0.0, 3.634, 5.5], [-0.0, 7.269, 5.5], [-10.904, 3.635, 8.036], [-10.904, 7.27, 8.036], [-7.27, 3.635, 8.036], [-7.27, 7.27, 8.036], [-3.635, 3.635, 8.036], [-3.635, 7.27, 8.036], [-0.0, 0.0, 8.036], [0.0, 3.635, 8.036], [0.0, 7.27, 8.036], [-9.087, 5.452, 8.036], [-9.087, 9.087, 8.036], [-5.452, 5.452, 8.036], [-5.452, 9.087, 8.036], [-1.817, 5.452, 8.036], [-5.452, 1.817, 8.036], [-12.722, 5.452, 8.036], [1.817, 5.452, 8.036], [-1.817, 1.817, 8.036], [-9.068, 5.468, 10.725], [-9.096, 9.071, 10.727], [-5.465, 5.466, 10.684], [-5.434, 9.074, 10.688], [-1.812, 5.455, 10.661], [-5.488, 1.82, 10.651], [-12.731, 5.462, 10.684], [1.839, 5.438, 10.668], [-1.78, 1.813, 10.673], [-10.902, 3.632, 10.606], [-10.894, 7.276, 10.65], [-7.262, 3.638, 10.63], [-7.271, 7.263, 10.658], [-3.614, 3.629, 10.582], [-3.625, 7.267, 10.619], [-0.005, 0.005, 10.633], [-0.012, 3.628, 10.629], [-0.002, 7.277, 10.578], [-10.896, 3.636, 13.032], [-10.917, 7.284, 13.292], [-7.243, 3.617, 13.29], [-7.239, 7.254, 13.303], [-3.616, 3.636, 12.997], [-3.614, 7.278, 13.269], [-10.91, 10.906, 13.284], [0.001, 3.63, 13.256], [-0.002, 7.268, 13.003], [-9.132, 5.41, 13.299], [-9.025, 9.131, 13.308], [-5.332, 5.373, 13.201], [-5.457, 9.127, 13.206], [-1.795, 5.464, 13.238], [-5.368, 1.779, 13.196], [-12.714, 5.405, 13.199], [1.747, 5.531, 13.167], [-1.939, 1.858, 13.282], [-6.042, 9.811, 16.711], [-5.5, 12.884, 16.853], [-8.508, 12.005, 16.665], [-5.442, 16.208, 16.869], [-7.679, 14.726, 15.585], [-10.829, 14.482, 15.648], [-15.466, 12.903, 16.64], [-11.155, 11.028, 15.643], [-10.38, 17.535, 16.42], [-13.692, 15.375, 16.517], [-17.925, 14.499, 15.647], [-18.216, 10.992, 15.711], [-3.211, 14.339, 15.604], [-3.538, 15.732, 19.348], [-6.979, 11.622, 19.391], [-10.128, 10.591, 19.323], [-6.753, 14.73, 19.303], [-9.804, 13.626, 19.007], [-12.822, 12.438, 19.122], [-15.912, 11.305, 19.254], [-9.453, 16.616, 19.194], [-12.505, 15.505, 19.284], [-15.644, 14.476, 19.26], [-18.658, 13.261, 19.204], [-15.278, 17.493, 18.955], [-3.741, 12.689, 19.286], [-1.798, 15.675, 21.98], [-5.153, 11.481, 21.98], [-8.228, 10.362, 21.98], [-4.873, 14.556, 21.98], [-7.949, 13.438, 21.98], [-11.024, 12.32, 21.98], [-14.1, 11.201, 21.98], [-7.669, 16.514, 21.98], [-10.745, 15.395, 21.98], [-13.82, 14.277, 21.98], [-16.896, 13.158, 21.98], [-13.541, 17.352, 21.98], [-16.616, 16.234, 21.98], [-6.462, 10.11, 24.679], [-6.182, 13.186, 24.679], [-9.258, 12.067, 24.679], [-5.902, 16.261, 24.679], [-8.978, 15.143, 24.679], [-12.053, 14.024, 24.679], [-15.129, 12.906, 24.679], [-12.333, 10.949, 24.679], [-11.774, 17.1, 24.679], [-14.849, 15.982, 24.679], [-17.925, 14.863, 24.679], [-18.204, 11.788, 24.679], [-3.106, 14.304, 24.679]]}, "structure_relaxed_by_DFT": {"cell_angstrom": [[3.635, 7.269, 0.0], [-14.539, 3.635, 0.0], [0.0, 0.0, 30.179]], "elements": ["O", "O", "O", "O", "O", "O", "O", "O", "O", "Sr", "Sr", "Sr", "Sr", "Sr", "Sr", "Sr", "Sr", "Sr", "O", "O", "O", "O", "O", "O", "O", "O", "O", "Sr", "Sr", "Sr", "Sr", "Sr", "Sr", "Sr", "Sr", "Sr", "O", "O", "O", "O", "O", "O", "O", "O", "O", "Sr", "Sr", "Sr", "Sr", "Sr", "Sr", "Sr", "Sr", "Sr", "O", "O", "O", "O", "O", "O", "O", "O", "O", "Sr", "Sr", "Sr", "Sr", "Sr", "Sr", "Sr", "Sr", "Sr", "In", "In", "In", "In", "In", "In", "In", "In", "In", "In", "In", "In", "In", "In", "In", "In", "In", "In", "In", "In", "In", "In", "In", "In", "In", "In", "In", "In", "In", "In", "In", "In", "In", "In", "In", "In", "In", "In", "In", "In", "In", "In", "In", "In", "In", "In", "In", "In", "In", "In", "In", "In"], "positions_angstrom": [[-9.087, 5.451, 5.555], [-9.087, 9.086, 5.555], [-5.452, 5.451, 5.555], [-5.452, 9.086, 5.555], [-1.817, 5.451, 5.555], [-5.452, 1.817, 5.555], [-12.722, 5.451, 5.555], [1.817, 5.451, 5.555], [-1.817, 1.817, 5.555], [-10.904, 3.634, 5.5], [-10.904, 7.269, 5.5], [-7.27, 3.634, 5.5], [-7.27, 7.269, 5.5], [-3.635, 3.634, 5.5], [-3.635, 7.269, 5.5], [-10.904, 10.904, 5.5], [-0.0, 3.634, 5.5], [-0.0, 7.269, 5.5], [-10.904, 3.635, 8.036], [-10.904, 7.27, 8.036], [-7.27, 3.635, 8.036], [-7.27, 7.27, 8.036], [-3.635, 3.635, 8.036], [-3.635, 7.27, 8.036], [0.0, 0.0, 8.036], [0.0, 3.635, 8.036], [0.0, 7.27, 8.036], [-9.087, 5.452, 8.036], [-9.087, 9.087, 8.036], [-5.452, 5.452, 8.036], [-5.452, 9.087, 8.036], [-1.817, 5.452, 8.036], [-5.452, 1.817, 8.036], [-12.722, 5.452, 8.036], [1.817, 5.452, 8.036], [-1.817, 1.817, 8.036], [-9.073, 5.466, 10.689], [-9.093, 9.073, 10.693], [-5.459, 5.462, 10.652], [-5.438, 9.078, 10.666], [-1.812, 5.455, 10.64], [-5.476, 1.825, 10.635], [-12.73, 5.458, 10.66], [1.832, 5.443, 10.64], [-1.791, 1.812, 10.647], [-10.9, 3.63, 10.596], [-10.896, 7.274, 10.647], [-7.264, 3.637, 10.636], [-7.267, 7.264, 10.657], [-3.616, 3.631, 10.575], [-3.623, 7.273, 10.628], [-0.004, 0.004, 10.637], [-0.014, 3.628, 10.631], [-0.008, 7.28, 10.572], [-10.899, 3.635, 13.005], [-10.913, 7.282, 13.219], [-7.25, 3.628, 13.207], [-7.244, 7.251, 13.239], [-3.616, 3.638, 12.979], [-3.617, 7.279, 13.183], [-10.91, 10.899, 13.212], [-0.001, 3.628, 13.175], [-0.01, 7.275, 12.98], [-9.134, 5.412, 13.268], [-9.024, 9.122, 13.276], [-5.333, 5.384, 13.163], [-5.45, 9.125, 13.207], [-1.801, 5.469, 13.229], [-5.38, 1.791, 13.193], [-12.71, 5.404, 13.181], [1.734, 5.524, 13.134], [-1.934, 1.862, 13.25], [-6.033, 9.824, 16.696], [-5.616, 12.967, 16.872], [-8.583, 12.029, 16.685], [-5.399, 16.194, 16.874], [-7.697, 14.777, 15.538], [-10.842, 14.466, 15.626], [-15.591, 12.839, 16.622], [-11.177, 10.994, 15.589], [-10.434, 17.503, 16.378], [-13.758, 15.298, 16.507], [-17.937, 14.623, 15.629], [-18.207, 10.971, 15.737], [-3.215, 14.291, 15.576], [-3.477, 15.689, 19.318], [-7.005, 11.604, 19.382], [-10.161, 10.641, 19.288], [-6.818, 14.771, 19.313], [-9.853, 13.684, 18.967], [-12.829, 12.477, 18.978], [-15.906, 11.299, 19.248], [-9.434, 16.662, 19.128], [-12.48, 15.542, 19.248], [-15.605, 14.493, 19.241], [-18.585, 13.254, 19.079], [-15.323, 17.5, 19.023], [-3.768, 12.656, 19.236], [-1.788, 15.669, 21.948], [-5.143, 11.475, 21.948], [-8.219, 10.356, 21.948], [-4.864, 14.55, 21.948], [-7.939, 13.432, 21.948], [-11.015, 12.314, 21.948], [-14.09, 11.195, 21.948], [-7.66, 16.507, 21.948], [-10.735, 15.389, 21.948], [-13.811, 14.271, 21.948], [-16.886, 13.152, 21.948], [-13.531, 17.346, 21.948], [-16.607, 16.228, 21.948], [-6.452, 10.104, 24.647], [-6.172, 13.18, 24.647], [-9.248, 12.061, 24.647], [-5.893, 16.255, 24.647], [-8.968, 15.137, 24.647], [-12.044, 14.018, 24.647], [-15.119, 12.9, 24.647], [-12.323, 10.943, 24.647], [-11.764, 17.094, 24.647], [-14.84, 15.975, 24.647], [-17.915, 14.857, 24.647], [-18.195, 11.782, 24.647], [-3.097, 14.298, 24.647]]}, "notes_on_the_results": {"warnings": ["The first layer's atoms have moved sideways against one another by 0.7 Å in rms, so that layer has turned or rearranged under the rest of the film, and the results are for that structure. In PET-MAD this placing takes 0.43 J/m² to part, against a median of 0.41 for all 16."]}, "run_times": ["search of a film's placings with PET-MAD (124 atoms): 73 s on 16 vCPUs (AMD EPYC).", "r²SCAN+rVV10 relaxation of a slab, 5 runs (52 to 124 atoms): 39 to 549 s each on 16 vCPUs (AMD EPYC).", "r²SCAN+rVV10 levels of a slab (124 atoms): 88 s on 16 vCPUs (AMD EPYC)."]}